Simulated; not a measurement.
{"fragment": "OOH", "formula": "HO2", "covered_by": "acac*, 4 in the cell, or 2.5 a nm²", "abbreviations": {"acac": "acetylacetonate, C5H7O2"}, "face": "Ru(0001)", "about": "Part of a network of reactions for the thermal atomic layer deposition of Ru on itself. The slab was cut from the crystal at rev-vdW-DF2's lattice (a = 2.711, c = 4.276 Å), and is 6.4 Å thick, with its lowest 50% of atoms held. In rev-vdW-DF2's tests of this slab with Cl, CO and an adatom, a finer k-mesh than the energies' moved an energy of adsorption by up to 0.01 eV (0.5%), a wider cell (where the site was the same) by 0.01 eV (0.6%), and more held layers by 0.07 eV (3.3%), where the percentages are of those energies' mean size.", "method": "Plane-wave PAW DFT in our DFT code. rev-vdW-DF2 made the structures and vibrations, from starts that learned potentials proposed, and r²SCAN+rVV10, optB88-vdW and RPBE are single points on those structures. optB88-vdW is close kin to rev-vdW-DF2, so their agreement shows little. RPBE has no dispersion, so it binds large fragments too weakly, to the slab and to each other. A star marks what is adsorbed. Energies are electronic, with no zero-point energy unless they say so. PET-MAD ran with D3 dispersion. The slab is Ru100, with its lowest 50 atoms held, in a cell of 1.59 nm² by 25 Å, with a dipole correction. Its k-mesh is 2×2 shifted for structures and 3×3 shifted for energies, which are extrapolated from a Gaussian smearing of 0.2 eV. Each energy had a search for lower electronic states. rev-vdW-DF2's also tested for a magnet, and the other methods have spin only where it found one. In a bond or a structure the slab's atoms are marked (s) and the layer's (l), and z is from the slab's highest atom under the layer alone. Atoms count as bonded within 1.22 times the sum of their covalent radii plus 0.1 Å, and hollows of different stacking aren't told apart. The layer's copies are spectators, and whatever the equation names is added to them. Every structure has that same count, which stay whole on the slab but are arranged anew, and its energy is taken against the layer alone, as its own search arranged it, which needn't be the lowest way. What is added can squeeze the spectators into the rest of a small cell, which can cost more than on a wide face at this coverage. Only a metal atom that is added, bare or in a complex, may bond to spectators, and not if one of its ligands is their like. Any other bond to one counts as another species, and so as another step. Whether such a layer would form, or last at a process's temperature, isn't tested here.", "the_layer_alone_in_rev-vdW-DF2": {"copies_by_their_bonds": {"C to 1 Ru (×2); O to 1 Ru (×2)": 2, "C to 1 Ru (×3); O to 1 Ru; O to 2 Ru": 1, "C to 1 Ru; H to 1 Ru (×2); O to 1 Ru (×2)": 1}}, "known_errors": ["Against 9 binding energies of H, O and small molecules on Ru, Rh and Ir, derived from measurements, the mean absolute error was 0.33 eV (29% of the mean size) in rev-vdW-DF2, 0.49 (43%) in r²SCAN+rVV10, 0.33 (29%) in optB88-vdW and 0.29 (25%) in RPBE. In rev-vdW-DF2, all of them were too strong. RPBE's error is mostly that of NH₃ and two alkanes, which it binds too weakly or not at all. In rev-vdW-DF2, 7 differences between them of over 0.2 eV (0.61 on average) were 25% off, and 100% had the right sign. So rev-vdW-DF2 missed our pass mark (0.2 eV and 25%, with differences under 50% off and 85% right in sign). Trends between faces are barely tested. No measured case had a halogen, a precursor or a large ligand, or was on Mo or a compound.", "That check is of clean faces. Among spectators only two values were checked, water's binding among O on Ru and CO's barrier to burning among O on Rh (with 0.44 of a layer, against the measured 0.5), and the mean absolute error was 0.18 eV (20% of the mean size) in rev-vdW-DF2, 0.33 (37%) in r²SCAN+rVV10, 0.18 (21%) in optB88-vdW and 0.27 (30%) in RPBE. These are too few for a pass.", "A lower arrangement may exist. A fragment that is no step's reactant has seldom had such a start.", "Of 161 random states and tops on covered faces, a search twice as long from another seed found one lower by over 0.1 eV for 29 (18%), by 1.12 eV at most, and only a higher one for 25. It found one for 1 of the 2 that had none.", "In 14 random cases with no spin in the narrower cells, VASP's r²SCAN+rVV10 gave the saddles' heights over their two ends within 0.008 eV of this program's on average (1.0% of their mean size), and 0.04 eV at worst."], "search": "The learned potential PET-MAD relaxed 69 starts, and then 32 changes to the lowest. Some were set aside, as it broke up (28 starts); a spectator broke up (22 starts); it bonded to a spectator (8 starts). Another learned potential relaxed the lowest again. DFT relaxed 4 of the proposed structures.", "run_times": ["a search for a fragment's layers with the learned potential PET-MAD (226 atoms): 8,138 s on 16 vCPUs (AMD EPYC).", "anneals by molecular dynamics, and relaxations with a learned potential, and not DFT (156 atoms): 108 s on one shared H100.", "relaxations with a learned potential, and not DFT, 2 runs (156 to 159 atoms): 3 to 4 s each on one shared H100.", "rev-vdW-DF2 relaxation of a slab in our DFT code, 8 runs (156 to 159 atoms): 301 to 1,219 s each on 16 vCPUs (AMD EPYC).", "a run of our DFT code that needed more memory (156 atoms): 382 s on 16 vCPUs (AMD EPYC).", "rev-vdW-DF2 single point on a slab in our DFT code, with a search for lower electronic states (156 atoms): 546 s on 32 vCPUs (AMD EPYC).", "a search for a fragment's poses with the learned potential PET-MAD (103 atoms): 250 s on 16 vCPUs (Intel Xeon).", "a search for a fragment's poses among spectators with the learned potential PET-MAD (159 atoms): 1,475 s on 16 vCPUs (Intel Xeon).", "rev-vdW-DF2 single point on a slab in our DFT code, with a search for lower electronic states, 2 runs (156 atoms): 96 to 1,074 s each on 16 vCPUs (AMD EPYC).", "r²SCAN+rVV10 single point on a slab in our DFT code, with a search for lower electronic states (156 atoms): 575 s on 16 vCPUs (AMD EPYC).", "optB88-vdW single point on a slab in our DFT code, with a search for lower electronic states (156 atoms): 174 s on 16 vCPUs (AMD EPYC).", "RPBE single point on a slab in our DFT code, with a search for lower electronic states (156 atoms): 143 s on 16 vCPUs (AMD EPYC)."]}